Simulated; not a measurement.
{"formula": "VSn4", "space_group": "Im-3m", "property": "plasma frequency and Fermi velocity", "method": {"name": "r²SCAN", "program": "The DFT code and BoltzTraP2 26.3.1", "known_error": "In our tests on 28 metals, its plasma frequencies missed the measured ones by 13% in the median and were mostly too high, most of all in the magnets Fe and FeSn, at 1.7 and 2.6 times the measured."}, "notes": ["BoltzTraP2 interpolated the bands from 3584 irreducible k-points. The sums over the Fermi surface are at 300 K, without spin–orbit coupling. The plasma frequency is Drude's, unscreened. All electrons are taken to have one mean free path λ, which isn't calculated. Correlations that make electrons heavier are left out.", "These are the figures of the magnetic order that is given, and can change much with that order.", "The remaining notes are on the crystal's structure and ground state.", "r²SCAN puts grey tin, the reference for Sn, about 0.1 eV per atom too far below white tin, the metal (against the real difference in Mehl et al., arXiv:2010.07168). So a metal's formation energy can be about 0.1 eV too high for each Sn atom, as our fit to measured intermetallics also finds, with a wide scatter. That changes its energy above the hull only where elemental Sn is a competing phase.", "r²SCAN can give a metal moments that are too large, or that the real one lacks, and can choose the wrong order."], "caution": "The crystal's structure or ground state is in some doubt; see the notes after the results.", "structure": {"cell": {"a": 6.346}, "sites": [["V", "2a", 0, 0, 0], ["Sn", "8c", 0.25, 0.25, 0.25]], "relaxed_in": "r²SCAN", "starting_structure": "a calculated one from the Alexandria database"}, "values": {"plasma_frequency_eV": 3.69, "rms_fermi_velocity_1e5_m_per_s": 5.31, "resistivity_times_mean_free_path_1e-16_ohm_m2": 22.6}, "ground_state": {"method": "r²SCAN", "program": "dft", "energy_above_hull_meV_per_atom": 81, "magnetic_order": "antiferromagnetic"}, "notes_on_the_results": {"notes": ["On their own k-mesh, these sums have 0.47 states per eV and atom at the Fermi level.", "The remaining notes are on the crystal's structure and ground state.", "The crystal's relaxation moved far from the starting structure.", "The crystal's relaxation began in space group I-42m with 5 atoms in the primitive cell, and ended within 0.03 Å of the higher symmetry of space group Im-3m."]}, "run_times": {"this_property": ["r²SCAN single point with band energies, 15 runs (10 atoms, 360 k-points, spin-polarised): from 12 s (bands at 42 k-points) to 3.0 min (bands at 896 k-points) on 16 vCPUs, summing to 16 min.", "BoltzTraP2, band interpolation and Boltzmann transport, 5 runs (10 atoms, 14 bands): from 11 s (42 irreducible k-points) to 31 s (1,360 irreducible k-points) on 4 vCPUs (AMD EPYC), summing to 91 s.", "BoltzTraP2, band interpolation and Boltzmann transport (10 atoms, 14 bands, 3,584 irreducible k-points): 70 s on 32 vCPUs (Intel Xeon).", "Together these used 4.9 vCPU-hours."]}}